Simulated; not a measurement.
{"material": "amorphous Fe₆₀Co₂₈Zr₁₂", "nominal_atomic_percent": {"Co": 28.0, "Fe": 60.0, "Zr": 12.0}, "how_its_cells_were_made": "The learned potential PET-OMat-S 1.0 cooled 4 melts of about 100 atoms (starting temperature 1700 to 1900 K) at 13 to 15 K/ps, with its pressure corrected to DFT's, to 45% of their starting temperature, and then to 300 K in a few ps. VASP, in r²SCAN at one k-point, with collinear spin from a ferromagnetic start, then relaxed each glass's atoms and volume at 0 K. So fast a quench leaves more disorder than a real glass has, and the composition may really crystallise or unmix.", "cell": "Number 1 of 4. One cell's values scatter about the glass's.", "atoms_in_the_cell": {"Co": 28, "Fe": 60, "Zr": 12}, "structure": {"method": "A learned potential's quench, relaxed in r²SCAN by VASP.", "cubic_cell_side_angstrom": 10.904, "positions_angstrom": {"Co": [[7.75, 3.62, 10.23], [10.04, 3.08, 8.89], [7.2, 0.37, 4.19], [6.0, 10.76, 8.08], [4.67, 2.78, 2.6], [4.79, 0.63, 1.22], [9.34, 7.32, 2.98], [3.23, 6.48, 6.13], [1.25, 2.1, 7.87], [6.03, 2.17, 8.59], [8.93, 3.43, 1.65], [0.44, 0.2, 0.74], [1.71, 8.98, 2.04], [1.09, 5.8, 7.16], [1.04, 9.87, 4.47], [4.97, 3.31, 6.72], [5.39, 0.45, 5.88], [4.99, 0.51, 3.51], [9.46, 10.22, 10.47], [8.33, 1.39, 8.68], [0.89, 6.34, 1.39], [8.34, 7.35, 7.18], [3.46, 5.26, 8.05], [6.12, 2.53, 4.68], [4.58, 7.18, 0.76], [2.99, 6.66, 2.45], [10.76, 8.28, 0.72], [3.15, 2.13, 0.45]], "Fe": [[7.35, 6.19, 9.0], [4.47, 0.76, 9.76], [3.98, 4.51, 4.52], [3.38, 9.54, 9.0], [10.76, 4.31, 0.13], [10.89, 0.98, 3.77], [6.82, 4.18, 1.9], [6.89, 7.94, 10.73], [9.06, 10.03, 7.81], [0.08, 2.36, 1.9], [2.56, 3.7, 6.5], [3.27, 10.59, 5.09], [6.04, 5.52, 0.04], [6.68, 8.6, 8.47], [10.65, 7.76, 7.7], [2.51, 7.94, 10.89], [9.42, 1.87, 0.02], [9.84, 8.53, 5.39], [10.88, 3.72, 6.64], [2.79, 10.34, 0.41], [1.33, 7.78, 5.85], [6.83, 1.8, 2.19], [0.68, 9.25, 9.64], [0.63, 7.46, 3.52], [1.2, 4.31, 8.82], [8.55, 8.92, 1.26], [10.61, 4.87, 2.79], [7.3, 9.47, 6.13], [3.45, 2.89, 8.97], [8.36, 5.26, 3.34], [5.5, 4.44, 8.89], [9.09, 8.05, 9.54], [0.48, 6.62, 9.88], [3.56, 1.04, 7.31], [0.91, 3.28, 4.36], [4.7, 5.08, 2.12], [4.98, 9.35, 10.77], [7.44, 7.21, 4.94], [10.39, 9.61, 2.77], [1.51, 1.44, 5.63], [5.35, 2.98, 0.13], [2.27, 7.52, 8.35], [6.34, 4.85, 4.34], [2.08, 0.6, 9.41], [3.71, 2.15, 4.86], [9.74, 5.45, 8.54], [1.09, 2.44, 10.45], [7.54, 1.11, 6.46], [1.77, 5.62, 4.52], [4.68, 6.81, 4.29], [6.5, 10.09, 2.09], [9.95, 1.53, 6.83], [9.39, 10.8, 5.16], [8.12, 9.22, 3.7], [8.9, 0.52, 2.19], [4.12, 9.13, 2.24], [4.76, 7.11, 9.25], [5.62, 9.15, 4.32], [10.62, 0.7, 9.1], [2.93, 8.37, 4.2]], "Zr": [[1.06, 10.17, 7.1], [5.77, 6.1, 6.74], [7.09, 0.28, 10.61], [8.88, 6.05, 0.55], [4.35, 8.87, 6.7], [8.9, 2.72, 4.25], [2.23, 3.96, 2.26], [7.86, 3.81, 7.24], [3.07, 5.18, 10.58], [9.93, 5.88, 5.44], [2.41, 0.77, 2.77], [6.54, 7.19, 2.41]]}}, "density": {"method": "The volume that VASP's r²SCAN gave after the learned potential's quench.", "known_error": "Against 31 measured amorphous metals it was 3% high on average, and its root-mean-square error in a change was 9%.", "g_per_cm3": 7.81}}